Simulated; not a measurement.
{"formula": "HoGa2", "space_group": "P6/mmm", "property": "electric field gradients and quadrupole couplings", "method": {"name": "r²SCAN", "program": "our DFT code", "known_error": "In our tests on 74 crystals, 83 quadrupole couplings of various elements lay typically 10% from the measured ones, and within 25% four times in five, though small ones can be far off."}, "notes": ["The gradients are for atoms at rest. Vzz is the tensor's principal value of largest size. A coupling is the size of eQVzz/h, for the isotope's tabulated quadrupole moment Q (Stone, IAEA, INDC(NDS)-0833, 2021).", "In our tests on five metals of lanthanides with 4f in the core, each relaxed in both codes, our DFT code's and VASP's gradients at atoms other than the lanthanide and Pt differed by up to a quarter, and small ones and their asymmetries by more.", "Any hyperfine field from the 4f moments of Ho is left out.", "The remaining notes are on the crystal's structure and ground state.", "Ho is calculated as trivalent, with its 4f electrons held in the core, so their moment and levels are left out. Its PAW file is pslibrary's, regenerated with an added f projector that was set by agreement with VASP."], "caution": "Some of these results are doubtful; see the notes after them.", "values": {"sites": {"Ho": {"Vzz_1e21_V_per_m2": null}, "Ga": {"Vzz_1e21_V_per_m2": 0.6, "asymmetry": 0.0, "Vzz_axis": "along c", "isotope": "69Ga", "quadrupole_coupling_size_MHz": 2.46, "highest_NQR_line_MHz": 1.23}}}, "structure": {"cell": {"a": 4.16, "c": 4.078}, "sites": [["Ho", "1a", 0, 0, 0], ["Ga", "2d", "1/3", "2/3", 0.5]], "relaxed_in": "r²SCAN", "starting_structure": "a measured one from the Crystallography Open Database"}, "ground_state": {"method": "r²SCAN", "program": "our DFT code", "energy_above_hull_meV_per_atom": 0, "magnetic_order_without_4f_moments": "none"}, "notes_on_the_results": {"notes": ["In 10²¹ V/m², Vzz comes out as +2.48 (asymmetry 0.00) at Ho. That isn't given as a value, since the 4f electrons are frozen as a round shell, which leaves out their own gradient.", "At Ga, a coarser mesh of k-points changes the gradient by 9%.", "By Löwdin's projections, Ga's p orbital along the axis of Vzz holds 0.88 electrons, and the two across it 0.78 each on average. These counts move charge from anions to cations, so they compare only between sites with like neighbours, and to about 0.03 electron. In our tests an imbalance of under 0.2 electron followed the gradient poorly.", "The remaining notes are on the crystal's structure and ground state.", "Learned potentials relaxed some other structures of this formula and put them higher, and DFT didn't calculate them, so one may still be lower."]}, "run_times": {"this_property": ["Our DFT code, r²SCAN single point with electric field gradients (3 atoms, 27×27×27 k-mesh): 9 s on 16 vCPUs (AMD EPYC).", "Our DFT code, r²SCAN single point with electric field gradients (3 atoms, 20×20×20 k-mesh): 15 s on 4 vCPUs (AMD EPYC).", "Our DFT code, r²SCAN single point (3 atoms, 16×16×16 k-mesh): 12 s on 4 vCPUs (AMD EPYC).", "Together these used 4.2 vCPU-minutes."]}}